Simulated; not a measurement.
{"property": "how strain changes a hop's barrier", "host": "monoclinic ZrO2", "formula": "ZrO2", "defect": "an interstitial Al", "symbol": "Al_i", "method": "Plane-wave PAW DFT, in a supercell of 144 sites with one k-point away from Γ, Gaussian smearing of 0.01 eV and no symmetry, at 0 K and without vibrations, dispersion or spin–orbit coupling. The starts are the lowest form and the highest saddle of the lowest path for long-range travel that a search with elastic bands had found in r²SCAN, without strain and with an older build. r²SCAN relaxed the atoms to 0.005 eV/Å without strain, and to 0.01 at each strain of the series. The saddle, to twice those forces, came from a minimum-mode search that tested its curvature and order once but not its ends, and was mostly followed by relaxations across that mode and our own Newton steps along it. HSE06 and PBEsol each moved the atoms again, without strain. Each method has its own lattice and elastic constants, and its cutoff's middle is 570 eV in r²SCAN, 510 eV in HSE06 and 510 eV in PBEsol. Each relaxed cell was searched for lower electronic states. A strained one starts from the unstrained structure and magnetic order, so another form may come lower under strain. Dipoles come from the stress less the perfect supercell's, averaged over the defect's own symmetry. Charged formation energies have Kumagai and Oba's correction, with r²SCAN's static permittivity and its slope in the strain. Their dipoles take the band edge's own slope, in place of the program's estimated offset. A barrier is a plain difference of energies.", "known_error": "This kind missed its check against measurements. The main methods missed five measured migration volumes, all small, by 93% of their mean size on average. Only one was in a host with a gap, germanium, where r²SCAN has the right sign but over twice the size. No saddle's anisotropy was checked. A migration volume can depend on the supercell's size, mostly in oxides and Ge. In r²SCAN a larger supercell changed 13 of 77 migration volumes by over 10% and 0.5 Å³, with a median of 19% among those. Ten of them were among the 32 in oxides, and two among the five in Ge.", "definitions": "Strain and stress are positive in tension. The conventional cell's a lies along x and its b in the plane of x and y, and tensors are listed as xx, yy, zz, yz, xz and xy. The elastic dipole is minus the formation energy's slope in the strain, with the atoms' chemical potentials fixed. The relaxation volume is that energy's slope in the pressure, where 1 Å³ is 6.24 meV/GPa. It's the crystal's change of volume at a fixed number of sites. An atom's listed neighbours are only its nearest, and may leave out bonds that are over about a tenth longer. A charged defect's values depend on where its electrons go, and have the Fermi level tied to the valence band's top unless they name the conduction band. Where a strain splits either edge, dipoles and slopes take its mean. The barrier is the saddle's energy over the lowest form's, which needn't lie beside it, and leaves out the defect's formation. The migration dipole is the saddle's less the mean over the lowest form's orientations, and a positive migration volume means that pressure raises the barrier. Under biaxial strain the crystal is a film on the named plane with a free face, and under uniaxial stress a bar along the named direction with free sides, both by linear elasticity.", "notes": ["This charge needn't be the stable one at a given Fermi level.", "Without strain, one such path runs only within one plane, or any equivalent one, and the search found none as low that spreads further.", "At a biaxial strain of -2% in r²SCAN, the saddle may have changed its form, as an atom moved 0.46 Å."], "host_crystal": {"space_group": "P2_1/c", "a_b_c_Å": {"r²SCAN": [5.153, 5.225, 5.33], "HSE06": [5.15, 5.197, 5.323], "PBEsol": [5.128, 5.211, 5.296]}, "β_in_r²SCAN_degrees": 99.4, "volume_per_atom_Å3": {"r²SCAN": 11.8, "HSE06": 11.71, "PBEsol": 11.63}, "bulk_modulus_GPa": {"r²SCAN": 176, "HSE06": 203, "PBEsol": 170}, "elastic_constants_in_r²SCAN_GPa": {"C11": 320, "C12": 175, "C13": 88, "C15": 48, "C22": 399, "C23": 166, "C25": -6, "C33": 248, "C35": 9, "C44": 86, "C46": -10, "C55": 89, "C66": 130}, "band_gap_eV": {"r²SCAN": 4.15, "HSE06": 5.3, "PBEsol": 3.59}, "gap_under_pressure_meV_per_GPa": {"r²SCAN": 0.8, "HSE06": -3.6, "PBEsol": 6.0}}, "lowest_form": {"charge": 3, "net_spin_μB": 0, "structure_in_r²SCAN": {"point_group_within_0.1_Å": "1", "in_words": "One Al lies between the sites, with 5 O at 1.78 to 1.89 Å and 1 Zr at 2.57 Å. The host's other largest moves are O by 0.42 Å, Zr by 0.41 Å and Zr by 0.31 Å.", "nearest_atoms_Å": ["Al 0.00 0.00 0.00", "O 0.83 -1.41 -0.71", "O 0.22 0.92 -1.55", "O 0.39 -0.56 1.73", "O -1.69 -0.78 0.13", "O -0.17 1.70 0.80", "Zr -1.66 0.56 1.88", "Zr 2.27 0.01 -1.58"]}, "Bader_charges_and_volumes_in_r²SCAN": "Al +2.56 e and 3.2 Å³; the perfect host's O -1.34 e and 12.7 Å³; the perfect host's Zr +2.69 e and 10.0 Å³", "elastic_dipole_eV": {"r²SCAN": [2.6, 13.1, 8.3, 0.7, -4.8, -8.3], "HSE06": [4.5, 13.1, 12.3, 0.9, -5.2, -8.1], "PBEsol": [1.2, 13.2, 6.9, 0.5, -3.9, -8.0]}, "relaxation_volume_Å3": {"r²SCAN": 6.7, "HSE06": 8.1, "PBEsol": 5.5}, "relaxation_volume_with_the_Fermi_level_at_the_conduction_band_Å3": {"r²SCAN": 7.0, "HSE06": 6.4, "PBEsol": 8.4}}, "saddle": {"charge": 3, "net_spin_μB": 0, "structure_in_r²SCAN": {"point_group_within_0.1_Å": "1", "in_words": "One Al lies between the sites, with 3 O at 1.68 to 1.71 Å and 1 O at 2.00 Å. The host's other largest moves are Zr by 0.40 Å, Zr by 0.38 Å, O by 0.37 Å and O by 0.35 Å.", "nearest_atoms_Å": ["Al 0.00 0.00 0.00", "O -0.65 0.49 -1.47", "O 1.70 0.10 0.11", "O -1.08 -0.62 1.16", "O 0.01 -1.92 -0.57", "Zr 0.78 -1.88 1.58", "O -0.38 1.85 1.79", "Zr 1.36 1.69 -1.53"]}, "Bader_charges_and_volumes_in_r²SCAN": "Al +2.53 e and 3.4 Å³", "elastic_dipole_eV": {"r²SCAN": [2.8, 24.2, 6.9, -9.1, 3.4, 8.2], "HSE06": [5.5, 24.6, 13.0, -9.2, 2.3, 8.5], "PBEsol": [2.7, 23.9, 6.7, -8.8, 4.3, 7.8]}, "relaxation_volume_Å3": {"r²SCAN": 4.1, "HSE06": 8.8, "PBEsol": 3.8}, "relaxation_volume_with_the_Fermi_level_at_the_conduction_band_Å3": {"r²SCAN": 4.5, "HSE06": 7.0, "PBEsol": 6.7}}, "hop": {"largest_moves_between_its_ends": "Al by (0.4, -1.5, -0.8) Å", "barrier_eV": {"r²SCAN": 2.26, "HSE06": 2.38, "PBEsol": 2.21}, "migration_dipole_eV": {"r²SCAN": [0.2, 11.1, -1.4, -9.1, 8.2, 8.2], "HSE06": [1.0, 11.5, 0.7, -9.2, 7.5, 8.5], "PBEsol": [1.5, 10.7, -0.2, -8.8, 8.2, 7.8]}, "migration_volume_Å3": {"r²SCAN": -2.6, "HSE06": 0.6, "PBEsol": -1.7}, "slopes_of_the_barrier": {"meV_per_%_of_biaxial_strain": {"(0 0 1)": {"r²SCAN": -97, "HSE06": -87, "PBEsol": -96}}, "meV_per_%_of_strain_under_uniaxial_stress": {"[1 0 0]": {"r²SCAN": 91, "HSE06": 75, "PBEsol": 75}}}, "classical_rates_with_an_assumed_prefactor_of_1e13_per_s": {"at_400_°C": {"log10_of_hops_per_s": {"r²SCAN": -3.9, "HSE06": -4.8, "PBEsol": -3.5}, "factor_at_1_GPa_of_pressure": {"r²SCAN": 1.3, "HSE06": 0.93, "PBEsol": 1.2}, "range_of_the_methods_in_decades": 1.3}}}, "agreement_of_the_methods": "Each of the defect's volumes and slopes has 3 methods. Of the 7 that aren't close to zero, they differ on the sign of 1 (the migration volume), and their range is a median 32% of the largest size.", "series_in_r²SCAN": {"hydrostatic_pressure": {"volume_change_%": [-1.5, 0.0, 1.5], "pressure_GPa": [2.44, 0.0, -2.84], "lowest_form": {"mean_distance_from_Al_to_its_5_nearest_O_Å": [1.839, 1.842, 1.845]}, "saddle": {"mean_distance_from_Al_to_its_3_nearest_O_Å": [1.697, 1.698, 1.697]}, "barrier_eV": [2.206, 2.261, 2.283]}, "biaxial_strain_on_(0 0 1)": {"strain_%": [-2.0, -1.0, 0.0, 1.0, 2.0], "stress_GPa": [-7.99, -4.03, 0.0, 3.92, 7.67], "volume_change_per_unit_strain": 0.99, "lowest_form": {"mean_distance_from_Al_to_its_5_nearest_O_Å": [1.837, 1.84, 1.842, 1.843, 1.845]}, "saddle": {"mean_distance_from_Al_to_its_3_nearest_O_Å": [1.688, 1.694, 1.698, 1.703, 1.708]}, "barrier_eV": [2.357, 2.356, 2.261, 2.161, 2.054]}, "uniaxial_stress_along_[1 0 0]": {"strain_%": [-1.0, 0.0, 1.0], "stress_GPa": [-2.08, 0.0, 2.22], "volume_change_per_unit_strain": 0.52, "lowest_form": {"mean_distance_from_Al_to_its_5_nearest_O_Å": [1.843, 1.842, 1.841]}, "saddle": {"mean_distance_from_Al_to_its_3_nearest_O_Å": [1.698, 1.698, 1.698]}, "barrier_eV": [2.167, 2.261, 2.348]}}, "run_times": ["r²SCAN relaxation and search for lower states of the perfect supercell, in the DFT code (144 atoms): 147 s on 8 vCPUs (AMD EPYC).", "r²SCAN relaxation and search for lower states, in the DFT code (145 atoms): 304 s on 8 vCPUs (AMD EPYC).", "r²SCAN relaxations and searches for lower states under strain of the perfect supercell, in the DFT code, 3 runs (144 atoms): 333 to 593 s each on 8 vCPUs (AMD EPYC).", "r²SCAN relaxations and searches for lower states under strain, in the DFT code (145 atoms): 2,035 s on 8 vCPUs (AMD EPYC).", "r²SCAN saddle search and search for lower states, in the DFT code (145 atoms): 1,138 s on 8 vCPUs (AMD EPYC).", "r²SCAN saddle searches and searches for lower states under strain, in the DFT code (145 atoms): 3,773 s on 8 vCPUs (AMD EPYC).", "HSE06 relaxation and search for lower states of the perfect supercell, in the DFT code (144 atoms): 37 s on one H200.", "HSE06 relaxation and search for lower states, in the DFT code (145 atoms): 33 s on one H200.", "HSE06 saddle search and search for lower states, in the DFT code (145 atoms): 39 s on one H200.", "PBEsol relaxation and search for lower states of the perfect supercell, in the DFT code (144 atoms): 89 s on 8 vCPUs (AMD EPYC).", "PBEsol relaxation and search for lower states, in the DFT code (145 atoms): 122 s on 8 vCPUs (AMD EPYC).", "PBEsol saddle search and search for lower states, in the DFT code (145 atoms): 179 s on 8 vCPUs (AMD EPYC)."]}